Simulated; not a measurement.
{"formula": "Cu6MnTaSe8", "space_group": "F-43m", "property": "lattice thermal conductivity", "of": {"temperature_K": 300}, "method": {"name": "the phonons' Boltzmann equation with three-phonon, four-phonon and isotope scattering but none by spins, and wave-like tunnelling between branches, on forces from r²SCAN", "program": "The DFT code, phono3py 4.13 and FourPhonon 1.3, with our own scripts for the force constants", "known_error": "In our test of r²SCAN near 300 K on 44 crystals that are bonded in three dimensions, it lay typically 13% above single crystals' measured values and 50% above polycrystals', and one in ten was off by a factor of 2. None of those was a metal or a magnet, or held hydrogen."}, "notes": ["The crystal is taken as perfectly ordered, and any mixing of its elements on one kind of site, as in a solid solution, would usually lower the conductivity, and greatly if their masses differ widely.", "The conductivity is a mean over directions, for the perfect lattice as it is at 0 K, whether or not that survives to this temperature.", "The force constants were fitted to the forces in 28 randomly displaced supercells, without the long-range forces of Born charges, for which the crystal's gap in r²SCAN is too narrow.", "The strongest bonds set the cubic forces' share, which says little of a loosely held atom.", "The carriers' medians are weighted by the heat that each mode carries, and that of the free path needn't be the product of the other two. These medians follow whichever modes still carry the heat, so more scattering can raise them.", "Branches are counted from the lowest at each wavevector.", "The phonons' mesh has 343 wavevectors, and a listed mode's share of the heat is that of all its equivalent wavevectors together. The modes nearest Γ also stand for the longer waves that the mesh misses, so their shares, and those of the lowest frequencies, depend on the mesh. The four-phonon rates are sampled at random, so the lifetime and share of a mode that is scattered mostly that way can be far off.", "Tunnelling between branches is in the conductivity, and is left out of the shares of the heat and of the medians.", "An element's sites are numbered in the order in which the structure lists them.", "The heat capacity and the diffusivity too are the vibrations' alone.", "Wavevectors q are in the reciprocal axes of the conventional cell.", "The values leave out spin–orbit coupling.", "The remaining notes are on the crystal's structure and ground state.", "r²SCAN can choose the wrong magnetic order, or give one to a crystal that really has none."], "caution": "The crystal's structure or ground state is in some doubt; see the notes after the results.", "structure": {"cell": {"a": 11.28}, "sites": [["Cu", "24f", 0.2487, 0, 0], ["Mn", "4a", 0, 0, 0], ["Ta", "4b", 0.5, 0.5, 0.5], ["Se", "16e", 0.1201, 0.1201, 0.1201], ["Se", "16e", 0.625, 0.625, 0.625]], "relaxed_in": "r²SCAN", "starting_structure": "a calculated one, made by putting other elements into a structure from the Materials Project or the Crystallography Open Database and relaxing it with the learned potential PET-OMat"}, "values": {"conductivity_W_per_m_K": 5.5, "isotopically_pure_conductivity_W_per_m_K": 5.6, "conductivity_in_100_nm_grains_W_per_m_K": 2.3, "frequency_below_which_heat_is_carried_in_100_nm_grains_cm-1": {"50%": 37, "90%": 61}, "percent_of_heat_by_the_lowest_three_branches_in_100_nm_grains": 74, "lattice_thermal_diffusivity_mm2_per_s": 3.1, "isochoric_heat_capacity_MJ_per_m3_K": 1.75, "heat_carriers": {"median_free_path_nm": 110, "median_speed_km_per_s": 1.7, "median_lifetime_ps": 72, "percent_of_heat_capacity_that_carries_half_the_heat": 0.58}, "frequency_below_which_heat_is_carried_cm-1": {"50%": 30, "90%": 49}, "percent_of_heat_by_frequency_cm-1": {"0 to 20": 27, "20 to 30": 22, "30 to 40": 28, "40 to 50": 13, "50 to 60": 5, "over 60": 5}, "percent_of_heat_by_branch": {"1": 33, "2": 31, "3": 21, "4": 5, "5": 3, "6": 3, "7 to 48": 3}, "modes_that_carry_the_most_heat": [{"branch": 3, "at": "q = (2/7, 2/7, 0)", "equivalent_wavevectors": 12, "frequency_cm-1": 37, "speed_km_per_s": 2.7, "lifetime_ps": 110, "percent_of_heat": 8.1}, {"branch": 2, "at": "q = (2/7, 0, 0)", "equivalent_wavevectors": 6, "frequency_cm-1": 15, "speed_km_per_s": 1.7, "lifetime_ps": 430, "percent_of_heat": 7.7}, {"branch": 1, "at": "q = (2/7, 0, 0)", "equivalent_wavevectors": 6, "frequency_cm-1": 15, "speed_km_per_s": 1.7, "lifetime_ps": 430, "percent_of_heat": 7.7}, {"branch": 3, "at": "q = (1/7, 1/7, 1/7)", "equivalent_wavevectors": 8, "frequency_cm-1": 24, "speed_km_per_s": 3.1, "lifetime_ps": 73, "percent_of_heat": 6.3}, {"branch": 2, "at": "q = (1/7, 1/7, 1/7)", "equivalent_wavevectors": 8, "frequency_cm-1": 15, "speed_km_per_s": 1.9, "lifetime_ps": 180, "percent_of_heat": 5.9}, {"branch": 1, "at": "q = (1/7, 1/7, 1/7)", "equivalent_wavevectors": 8, "frequency_cm-1": 15, "speed_km_per_s": 1.9, "lifetime_ps": 180, "percent_of_heat": 5.9}, {"branch": 4, "at": "q = (3/7, 1/7, 1/7)", "equivalent_wavevectors": 24, "frequency_cm-1": 44, "speed_km_per_s": 2.6, "lifetime_ps": 26, "percent_of_heat": 3.4}, {"branch": 2, "at": "q = (5/7, 1/7, 1/7)", "equivalent_wavevectors": 24, "frequency_cm-1": 36, "speed_km_per_s": 1.5, "lifetime_ps": 79, "percent_of_heat": 3.2}], "heat_capacity_weighted_anharmonic_linewidth_percent_of_frequency": 2.8, "that_linewidth_without_four_phonon_scattering_percent": 1.6, "cubic_forces_at_classical_thermal_displacements_percent_of_harmonic": 21, "four_phonon_percent_of_heat_carrying_phonons_scattering": 17, "tunnelling_percent_of_conductivity": 2}, "ground_state": {"method": "r²SCAN", "program": "dft", "energy_above_hull_meV_per_atom": 18, "magnetic_order": "antiferromagnetic"}, "notes_on_the_results": {"notes": ["The forces are those of the antiferromagnetic state that was calculated, at 0 K. Its spins then have less symmetry than the crystal, so the fit averages the force constants over their domains, and misses the harmonic forces by 0.8%. Heat that the spins carry is left out, and so is their scattering of phonons. That scattering would lower the lattice's part, above all where the spins are disordered. In our test at 300 K, MnF₂, MnO and MnTe, and NiO and Fe₂O₃ with a U, came out at 0.7 to 1.4 times their measured conductivities, but Cr₂O₃ at 3.4 times.", "The conductivity would be 22% higher without four-phonon scattering, and unchanged in the relaxation-time approximation.", "Our own correction for the longest sound waves, which phono3py's mesh samples poorly, gives 18% of the conductivity.", "The grains' walls are taken to scatter every phonon. The conductivity in grains includes 0.11 W/(m K) of tunnelling, which was calculated again with the walls' scattering added to the modes' widths.", "By the fitted force constants, the lowest optical mode at Γ is 42 cm⁻¹, with 52% of its kinetic energy on Cu and 48% on Se (24% on Se2 and 24% on Se1); and the lowest mode of the waves that double the cell, at X, is 36 cm⁻¹, moving the atoms mostly across the wavevector, with 49% of its kinetic energy on Se (25% on Se1 and 24% on Se2), 33% on Cu and 14% on Ta. Under 40 cm⁻¹ the fit can be off by tens of cm⁻¹, and can hide a weak instability. A mode can be low because its atoms are heavy, so these shares needn't show which atom is held most loosely.", "A separate calculation of its harmonic spectrum, by frozen waves, found no imaginary mode at its own wavevectors.", "The remaining notes are on the crystal's structure and ground state.", "The ground state's band edges weren't searched for again with spin–orbit coupling, so its gap with that may be too wide.", "Calculated moments can open a gap as narrow as this crystal's in one that is really a metal, as r²SCAN's do in TaSe₂, though a real gap may also be wider."]}, "run_times": {"this_property": ["Drawing of randomly displaced supercells: 2 s on 4 vCPUs (AMD EPYC).", "r²SCAN single point, 28 runs (spin-polarised): from 3.6 min (96 atoms, 12 k-points) to 12 min (160 atoms, 12 k-points) on 16 vCPUs, summing to 3.2 h.", "r²SCAN single point, 4 runs (160 atoms, spin-polarised): from 9.1 min (20 k-points) to 13 min (18 k-points) on 32 vCPUs (Intel Xeon), summing to 43 min.", "phono3py and FourPhonon, phonon Boltzmann transport with three-phonon scattering and randomly sampled four-phonon processes, after a fit of force constants to given forces (16 atoms, 343 three-phonon q-points): 66 s on 16 vCPUs (AMD EPYC).", "Together these used 75 vCPU-hours."]}}